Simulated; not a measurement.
{"material": "amorphous SiO₂/largely crystalline HfO₂ with an oxide layer of 75% Ca and 25% Li", "family": "dipole layers between amorphous silica and largely crystalline hafnia", "design": {"dopant": "Ca", "codopant": "Li", "share": 25}, "added_cations_1e14_per_cm2": {"Ca": 5.44, "Li": 1.81}, "method": "Learned potentials made this structure. NEP89 quenched the two films, and PET-MAD relaxed them, and then, with every mass set to 25 u, melted the middle of the stack at 5000 K, held it at 3200 K for 4.5 ps, cooled it to 1400 K in 9 ps and then to 100 K, and relaxed it. r²SCAN at 500 eV (PAW, Γ point, dipole correction) then relaxed it for up to 12 steps, towards 0.12 eV/Å. Atoms tagged 0 stayed where the potentials put them, and those tagged 2 moved as one body. The undoped stacks' and crystalline oxides' values were calculated beforehand in the DFT code, with the same PAW files. A threshold shift is the vacuum step of a blank, which is the same stack with a layer of HfO₂, less this stack's.", "check_against_measurements": "This method missed its check: for six elements, differences between mean shifts were 0.32 V off, where 0.25 was allowed and predicting no change gives 0.44. That supports a large change's direction, and not its size. The other quantities are unchecked. No measured shift was compared for Ca. No measured shift was compared for Li.", "limits": "There is no silicon channel, gate metal or fixed charge, and the layer was put at the interface by hand. The potentials have no explicit long-range electrostatics. PET-MAD's energies favour large dipoles more than r²SCAN's do, so it probably exaggerates differences between layers. The slab's free faces can set its gap. The melt's height is fixed by an assumed volume for each oxide, which the added thickness mostly repeats.", "note": "This is one small glass. Its step scatters from glass to glass by 0.6 to 1.2 V, depending on the layer, so only the mean of many is a prediction. A state's shares are as the DFT code divides it among the atoms, and another division would give other shares.", "zero_of_the_shifts": "The blank only adds HfO₂ to HfO₂, which should shift nothing, yet its vacuum step lies 0.26 ± 0.05 V from that of the stack with no layer, for an unknown cause. So the zero of these shifts is unsure by about that much, and those from the blank were mostly more negative than the measured ones.", "threshold_shift_of_all_cells_V": {"mean": -0.834, "standard_error": 0.082, "cells": 124, "mean_from_the_stack_with_no_layer": -0.563}, "r2SCAN": {"vacuum_step_hafnia_less_silica_eV": -0.16, "slab_gap_eV": 3.118, "highest_filled_state_shares": {"O": 0.94, "Si": 0.0, "Hf": 0.05, "Ca": 0.0, "Li": 0.0}, "lowest_empty_state_shares": {"O": 0.62, "Si": 0.11, "Hf": 0.02, "Ca": 0.15, "Li": 0.1}, "threshold_shift_V": -0.931, "largest_force_left_eV_per_angstrom": 0.093, "dopants": {"Ca": {"effective_coordination_number": 4.69, "oxygen_bond_angstrom": 2.324, "share_of_its_oxygens_on_Si": 0.52, "share_of_its_oxygens_on_Hf": 0.71}, "Li": {"effective_coordination_number": 2.76, "oxygen_bond_angstrom": 1.935, "share_of_its_oxygens_on_Si": 0.33, "share_of_its_oxygens_on_Hf": 0.67}}, "Si_O_Si_bridges": 40, "oxygens_on_one_Si": 17, "O_O_bonds": 0}, "structure_from_the_learned_potentials": {"cell_angstrom": [10.5, 10.5, 29.0], "elements": "O O O Si O O Si Si O O O O O O Si O O Si Si O O O Si O O Si Si Si Si O O O Si Si O O O O O O O O O Si O Si O O O O O O Si Si Si O Si O Si O Si O O Si O Si Si O O O O O O O Hf Hf O O O Hf O O O Hf O Hf Hf O O O O Hf O Hf O O Hf O Hf O Hf O O Hf O Hf O O O O O O Hf O O O O Hf Hf Hf O O O O O Hf O Hf O O O Hf Hf Hf O O Hf O Hf O O O O O O O Ca O Li Li O O Ca Ca Ca O O Ca Ca", "tags": "010101000100110001111001111100000010100001110011001100111000000011110011212111122111122221111111211112222122122221112211222111121211211221221121111111111111111", "positions_angstrom": [[1.491, 1.993, 9.115], [2.338, 4.397, 10.48], [9.067, 2.102, 5.609], [3.467, 7.234, 13.528], [9.126, 8.83, 7.766], [9.358, 8.546, 13.052], [10.117, 4.784, 8.49], [3.852, 3.66, 6.778], [1.049, 8.034, 7.833], [4.904, 7.812, 13.915], [8.272, 7.332, 5.766], [5.706, 0.946, 8.336], [5.316, 0.162, 11.448], [0.497, 10.138, 9.043], [5.2, 6.271, 7.392], [8.322, 10.027, 5.571], [3.523, 3.583, 8.338], [1.285, 0.587, 10.057], [2.296, 5.89, 11.187], [0.827, 5.97, 11.878], [7.247, 8.496, 11.708], [2.605, 4.09, 5.866], [10.39, 8.672, 8.769], [0.489, 0.91, 11.389], [8.736, 6.36, 11.734], [8.104, 6.489, 16.636], [6.109, 9.337, 10.86], [9.898, 5.215, 11.673], [1.323, 4.971, 6.24], [8.034, 4.657, 5.963], [4.728, 7.453, 6.387], [4.507, 6.543, 8.84], [7.152, 0.854, 9.087], [3.943, 8.838, 6.682], [2.456, 7.174, 10.169], [4.949, 4.838, 6.688], [9.954, 4.607, 10.083], [9.481, 3.463, 7.787], [6.614, 1.457, 5.89], [8.233, 0.871, 7.868], [0.058, 4.29, 5.5], [7.099, 9.859, 9.695], [3.444, 6.074, 12.305], [3.777, 7.825, 9.478], [1.112, 4.947, 7.868], [1.286, 8.006, 6.221], [7.331, 2.029, 10.136], [3.833, 2.257, 10.575], [4.82, 10.1, 6.256], [6.773, 6.34, 7.654], [9.611, 3.947, 12.569], [9.751, 8.208, 10.235], [9.26, 3.594, 6.169], [5.319, 1.043, 6.746], [2.698, 3.058, 9.623], [2.491, 8.461, 13.088], [3.785, 0.777, 11.409], [9.29, 6.03, 7.851], [9.034, 8.709, 6.142], [0.013, 8.662, 5.492], [8.076, 6.075, 6.77], [2.578, 8.879, 5.832], [1.52, 6.485, 5.743], [8.101, 0.973, 6.245], [4.883, 8.362, 10.524], [1.53, 6.682, 18.557], [8.876, 7.986, 11.62], [0.394, 5.611, 17.915], [3.565, 8.89, 8.261], [4.25, 2.17, 6.35], [2.765, 10.456, 10.425], [8.191, 2.036, 17.358], [6.895, 5.391, 22.801], [0.268, 10.231, 19.377], [4.183, 5.628, 22.901], [4.586, 9.091, 19.145], [0.552, 1.536, 17.362], [3.392, 10.256, 17.927], [7.721, 9.927, 15.396], [4.299, 1.725, 22.94], [8.207, 0.276, 22.943], [2.491, 0.351, 15.52], [5.532, 0.35, 19.55], [9.411, 8.794, 19.062], [2.469, 1.14, 19.738], [6.964, 7.318, 22.115], [1.401, 3.584, 21.332], [5.261, 7.341, 23.334], [10.48, 3.508, 22.92], [10.04, 3.456, 18.827], [8.409, 7.128, 18.156], [1.338, 3.546, 17.769], [3.141, 2.631, 17.284], [1.487, 10.01, 17.127], [8.265, 1.421, 20.585], [9.948, 9.378, 17.103], [9.557, 9.098, 22.736], [2.468, 6.459, 19.894], [4.101, 5.244, 19.028], [8.1, 10.28, 18.674], [9.566, 1.444, 18.928], [8.023, 8.076, 23.507], [8.31, 6.201, 20.97], [9.173, 5.128, 22.495], [5.69, 1.974, 21.507], [4.029, 1.725, 18.872], [2.713, 2.134, 21.859], [4.893, 5.415, 21.086], [10.421, 0.419, 14.329], [2.329, 5.04, 22.338], [2.978, 0.017, 23.1], [8.482, 9.031, 21.026], [6.385, 3.896, 21.353], [3.036, 6.35, 14.845], [3.287, 9.303, 20.768], [2.435, 3.877, 19.571], [10.256, 6.788, 22.981], [4.172, 8.954, 22.57], [9.614, 9.18, 15.08], [6.939, 0.164, 17.12], [4.63, 3.675, 23.415], [5.491, 0.035, 23.061], [8.018, 3.315, 22.399], [7.519, 4.165, 19.61], [0.185, 7.25, 19.62], [9.215, 5.379, 19.189], [5.191, 3.411, 19.39], [9.384, 1.82, 22.277], [1.097, 8.793, 15.284], [0.205, 0.37, 22.888], [5.239, 4.772, 17.21], [6.692, 3.506, 17.823], [6.827, 0.135, 21.435], [1.802, 10.213, 13.824], [1.853, 8.017, 17.699], [2.876, 7.368, 22.796], [1.686, 0.238, 21.367], [4.813, 7.111, 18.79], [1.292, 6.845, 21.589], [5.797, 8.789, 21.167], [0.26, 1.9, 20.784], [0.003, 5.076, 20.893], [0.834, 8.814, 21.703], [5.629, 1.762, 17.12], [8.202, 4.902, 17.127], [9.235, 7.08, 15.584], [0.966, 6.394, 15.708], [1.123, 3.959, 15.815], [3.952, 0.97, 16.336], [5.589, 2.696, 9.973], [5.654, 9.202, 17.315], [2.707, 5.587, 17.554], [6.974, 8.012, 14.074], [3.489, 4.247, 15.706], [4.674, 7.247, 16.436], [6.736, 6.795, 15.904], [3.186, 0.925, 12.87], [9.376, 2.37, 11.06], [10.054, 2.376, 15.407]]}, "structure_after_r2SCAN": {"cell_angstrom": [10.5, 10.5, 29.0], "elements": "O O O Si O O Si Si O O O O O O Si O O Si Si O O O Si O O Si Si Si Si O O O Si Si O O O O O O O O O Si O Si O O O O O O Si Si Si O Si O Si O Si O O Si O Si Si O O O O O O O Hf Hf O O O Hf O O O Hf O Hf Hf O O O O Hf O Hf O O Hf O Hf O Hf O O Hf O Hf O O O O O O Hf O O O O Hf Hf Hf O O O O O Hf O Hf O O O Hf Hf Hf O O Hf O Hf O O O O O O O Ca O Li Li O O Ca Ca Ca O O Ca Ca", "tags": "010101000100110001111001111100000010100001110011001100111000000011110011212111122111122221111111211112222122122221112211222111121211211221221121111111111111111", "positions_angstrom": [[1.491, 1.993, 9.115], [2.386, 4.38, 10.503], [9.067, 2.102, 5.609], [3.24, 7.68, 13.203], [9.126, 8.83, 7.766], [9.177, 8.952, 12.744], [10.117, 4.784, 8.49], [3.852, 3.66, 6.778], [1.049, 8.034, 7.833], [4.616, 8.384, 13.579], [8.272, 7.332, 5.766], [5.706, 0.946, 8.336], [5.383, 0.133, 11.383], [0.472, 10.134, 9.11], [5.2, 6.271, 7.392], [8.322, 10.027, 5.571], [3.523, 3.583, 8.338], [1.365, 0.59, 10.011], [2.256, 5.893, 11.145], [0.842, 5.851, 11.946], [7.12, 8.301, 11.525], [2.605, 4.09, 5.866], [10.39, 8.672, 8.769], [0.71, 0.87, 11.448], [8.814, 6.376, 11.839], [7.819, 7.049, 16.258], [6.054, 9.262, 10.735], [9.884, 5.153, 11.667], [1.323, 4.971, 6.24], [8.034, 4.657, 5.963], [4.728, 7.453, 6.387], [4.507, 6.543, 8.84], [7.152, 0.854, 9.087], [3.943, 8.838, 6.682], [2.329, 7.114, 10.031], [4.949, 4.838, 6.688], [9.97, 4.695, 10.074], [9.481, 3.463, 7.787], [6.614, 1.457, 5.89], [8.233, 0.871, 7.868], [0.058, 4.29, 5.5], [7.066, 9.809, 9.602], [3.42, 6.322, 12.177], [3.69, 7.788, 9.446], [1.112, 4.947, 7.868], [1.286, 8.006, 6.221], [7.404, 1.922, 10.235], [3.92, 2.271, 10.52], [4.82, 10.1, 6.256], [6.773, 6.34, 7.654], [9.522, 3.883, 12.565], [9.72, 8.12, 10.167], [9.26, 3.594, 6.169], [5.319, 1.043, 6.746], [2.729, 3.052, 9.623], [2.193, 8.777, 12.629], [3.866, 0.777, 11.319], [9.29, 6.03, 7.851], [9.034, 8.709, 6.142], [0.013, 8.662, 5.492], [8.076, 6.075, 6.77], [2.578, 8.879, 5.832], [1.52, 6.485, 5.743], [8.101, 0.973, 6.245], [4.745, 8.377, 10.502], [1.329, 7.264, 18.114], [8.795, 7.98, 11.531], [0.165, 6.205, 17.48], [3.565, 8.89, 8.261], [4.25, 2.17, 6.35], [2.862, 10.492, 10.292], [7.932, 2.619, 16.952], [6.678, 5.967, 22.361], [0.048, 10.806, 18.946], [3.966, 6.204, 22.461], [4.378, 9.671, 18.711], [0.3, 2.121, 16.972], [3.214, 10.863, 17.444], [7.489, 10.557, 15.044], [4.083, 2.301, 22.501], [7.99, 0.852, 22.503], [2.031, 0.975, 15.103], [5.377, 0.93, 19.024], [9.191, 9.356, 18.671], [2.243, 1.696, 19.271], [6.748, 7.894, 21.675], [1.184, 4.16, 20.892], [5.045, 7.917, 22.894], [10.264, 4.084, 22.48], [9.796, 4.046, 18.391], [8.164, 7.694, 17.756], [1.096, 4.138, 17.356], [2.875, 3.201, 16.826], [1.275, 10.643, 16.802], [8.032, 2.002, 20.156], [9.769, 9.893, 16.719], [9.341, 9.674, 22.296], [2.244, 7.012, 19.467], [3.88, 5.814, 18.626], [7.918, 10.853, 18.218], [9.323, 2.028, 18.51], [7.807, 8.652, 23.068], [8.094, 6.777, 20.53], [8.957, 5.704, 22.055], [5.474, 2.551, 21.068], [3.799, 2.308, 18.392], [2.497, 2.711, 21.419], [4.677, 5.991, 20.646], [10.019, 0.942, 13.816], [2.112, 5.617, 21.898], [2.761, 0.593, 22.66], [8.266, 9.608, 20.586], [6.168, 4.473, 20.913], [2.775, 6.902, 14.55], [3.079, 9.904, 20.323], [2.218, 4.435, 19.128], [10.04, 7.364, 22.541], [3.956, 9.531, 22.13], [9.35, 9.704, 14.772], [6.643, 0.771, 16.768], [4.414, 4.251, 22.975], [5.274, 0.612, 22.621], [7.802, 3.891, 21.959], [7.287, 4.754, 19.172], [-0.016, 7.833, 19.18], [8.993, 5.951, 18.773], [4.964, 3.971, 18.962], [9.168, 2.396, 21.838], [0.822, 9.295, 14.821], [-0.011, 0.946, 22.448], [4.981, 5.348, 16.798], [6.45, 4.096, 17.394], [6.61, 0.711, 20.995], [1.518, 10.588, 13.394], [1.688, 8.619, 17.293], [2.66, 7.944, 22.356], [1.47, 0.815, 20.927], [4.584, 7.688, 18.405], [1.076, 7.422, 21.149], [5.581, 9.365, 20.728], [0.038, 2.48, 20.338], [-0.218, 5.648, 20.451], [0.618, 9.39, 21.264], [5.356, 2.373, 16.649], [7.953, 5.462, 16.683], [8.93, 7.642, 15.194], [0.672, 6.908, 15.264], [0.871, 4.542, 15.401], [3.613, 1.569, 15.797], [5.759, 2.798, 10.262], [5.432, 9.735, 16.874], [2.477, 6.173, 17.147], [6.647, 8.69, 13.872], [3.268, 4.817, 15.303], [4.358, 7.799, 16.093], [6.438, 7.358, 15.559], [3.281, 1.006, 12.764], [9.207, 1.791, 11.809], [9.823, 2.954, 15.007]]}, "run_times": ["melt and quench of 2 cells with the learned potential PET-MAD, 64 runs (159 atoms): 1,928 to 5,851 s each on 4 vCPUs (AMD EPYC, Intel Xeon).", "r²SCAN relaxation, 124 runs (159 atoms): 124 to 1,254 s each on 16 vCPUs (AMD EPYC, Intel Xeon).", "HSE06 single point, 4 runs (159 atoms): 362 to 1,818 s each on 16 vCPUs (AMD EPYC, Intel Xeon)."]}